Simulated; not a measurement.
{"property": "capture of carriers at a defect's level", "host": "β-Si₃N₄", "formula": "Si3N4", "space_group": "P6_3/m", "defect": "P on a site of Si next to Ti on a site of Si", "symbol": "P_Si–Ti_Si", "level": "(-1/-2)", "method": "Every value is calculated by DFT, and not measured, in our plane-wave PAW DFT code. Each is under its method's name: the screened hybrid HSE06; DD-r²SCAN, which is r²SCAN with a share of 1/ε∞ = 0.248 of unscreened exact exchange; the middle-range hybrid HISS; or plain r²SCAN, whose gap is too narrow. The cell has 168 sites, on r²SCAN's lattice, with one mean-value k-point and smooth cutoffs centred on 480 eV (HSE06 and HISS) and 510 eV (DD-r²SCAN and r²SCAN). Each charge's start came from a search of many sites, shapes and spins in r²SCAN and HSE06, on an earlier build. HSE06 relaxed those starts. To find two states that a downhill path joins, one charge's structure is then given the other charge and relaxed. Each method relaxed both states at those spins, and followed each along the line through the minima, with closed shells kept unpolarised. Lower electronic states were searched for at both minima's structures, and not at the other points. The points take a looser SCF tolerance than the default, which moved a test's energy by under 0.2 meV. Where the carrier leaves its orbital on the defect, the difference of the two curves is extended as a straight line. Levels have Kumagai and Oba's correction (Phys. Rev. B 89, 195205), and count from that method's own band edges. The ions beyond the cell are added, as a second vibration that a point charge displaces, to the relaxation energies, Huang–Rhys factors, light, barriers and cross-sections. Cross-sections follow Alkauskas, Yan and Van de Walle (Phys. Rev. B 90, 075202), on each method's anharmonic curves. All take HSE06's electron–phonon coupling with the bands within 26 meV of the edge, uncorrected for the cell's charge, and a point charge's Sommerfeld factor at HSE06's harmonic mean mass. That analysis is by our own code. There is no spin–orbit coupling, dispersion term, vibrational entropy or narrowing of the gap by vibrations.", "lab_check": {"result": "This kind missed most of the marks that were set before it was compared with measurements. Only its levels passed. The figures are HSE06's, mostly for Si, Ge and GaN, and no gate oxide or silicon nitride was checked.", "levels": "Passed in HSE06 and DD-r²SCAN, and missed in the other two. 55 of 57 were found, and missed by 0.13 eV on average (10% of the gap), and by up to 0.67. DD-r²SCAN's missed by 0.13, HISS's by 0.18 and r²SCAN's by 0.28. Differences within a host missed by 0.14 eV, which is 90% of their mean size, though those over 0.2 eV had the right sign in 93% of pairs. The only three in oxides (Ga₂O₃ and ZnO) were all about 0.4 eV too shallow (34 to 71% of their depth). HSE06's gaps of GaN and AlN are 8% too narrow, and the other hybrids' 5 to 16% too wide. Oxides' gaps may be further off.", "relaxation_energies": "Missed. 20 were too large by 0.17 eV on average (53% of the measured mean), as an offset and not a factor, and the other hybrids' were larger still. In GaN about 0.07 eV of that comes from how the measured ones are defined. Changes within a host were good to 28%, and those over 0.1 eV had the right sign in 96% of pairs. Ten phonon energies were 37% too low, largely as they leave out the ions beyond the cell.", "light": "Missed. All 16 energies were too low, by 0.45 eV on average (17%; DD-r²SCAN's missed by 12% and HISS's by 11%) and by up to 1.3 in ZnO, though changes over 0.2 eV within a host all had the right sign. Ten widths in GaN were within 11% on average, but their order was unreliable.", "cross_sections": "Missed badly. 30 of 44 got a value. The 16 that release under three times their relaxation energy were off by a median factor of 10, and by up to 10⁵. The other 14 were off by a median factor of about 6,000, and by up to 10¹⁰ or more, nearly all too low, as were all 7 at attractive centres.", "barriers": "Missed. The cross-sections' own had a value for only 11, which missed by 0.02 eV on average, or as much as their size. Of the 16 classical barriers on the curves, 8 were under 0.1 eV, and the rest were 0.12 to 2.3 eV. So a high barrier or a small cross-section here doesn't show that the real capture is slow."}, "known_error": "A random sample, of 69 levels of 25 defects, was repeated in HSE06 in a cell about twice as large, at one k-point. In gaps over 2 eV the levels moved by 0.3% of the gap on average, the relaxation energies by 1.5% of their mean and the barriers by 5% of theirs. In narrower gaps those were 1.3%, 7% and 27%, the last mostly in a few cases. Cross-sections typically moved under twofold, but at worst by over 10⁵ (in Ge). By the later, fuller set of those repeats, about one in nine distances between the minima, and one in seven Huang–Rhys factors, moved by 10% or more. Searching 26 crossings in all coordinates changed their barriers by about 20% of their mean, and lowered 5 by over 0.1 eV. In a small cell, VASP's HSE06 repeated 172 sums of the two relaxation energies to 0.3% of their mean in the wider gaps, and to 0.5% in the narrower. In one more it ended in another electronic state, and was 55% higher. A barrier that rests on an extended curve is rough. Searching 61 defects again, with three times the random moves, found a lower state at 7 of their 183 stable charges (4%).", "definitions": "Q is the mass-weighted distance along the straight line from the higher charge's minimum (x = 0) to the lower's (x = 1). A charge's relaxation energy is its energy at the other's structure above its own minimum. Its phonon energy is from the cell's curvature along Q about that minimum, and its Huang–Rhys factor counts the phonons in its relaxation. A barrier on the curves is the least classical energy at which the two states meet, with the carrier at its band's edge. Tunnelling or a crossing off the line can make a real activation energy far lower, and a repulsive centre's field adds to it. Marcus's is (released − λ)²/4λ, for the mean relaxation energy λ, where the two are within twofold. A capture is inverted if it releases more than the final charge's relaxation energy. Light's energies are vertical ones, between the level and that band's edge. They're given where they lie in the gap and both charges keep the carrier on the defect, and don't show that it glows. A width is at half height, for a Gaussian. It takes one vibration along the line for all those in the cell, and so is narrower than they would give wherever soft and stiff ones both take part. A cross-section is for direct capture by many phonons alone, into one final structure, and is the coefficient over √(3kT/m), with the density-of-states mass. It leaves out capture through excited or hydrogen-like states, other vibrations, Auger capture and light, so a real one can be far larger. The carrier is taken to be in its band, though many oxides trap holes by themselves. A host's atom between the sites, with an empty site beside it, has sometimes just swung aside by about 1 Å, with its bonds whole. A small v is a vacancy.", "notes_with_values_in_HSE06_unless_they_name_another_method": ["Some of these results are doubtful; see the notes after them."], "band_gap_eV": {"HSE06": 5.77, "DD-r²SCAN": 6.95, "HISS": 6.62, "r²SCAN": 4.99}, "level_above_valence_band_eV": {"HSE06": 4.51, "DD-r²SCAN": 4.91, "HISS": 4.73, "r²SCAN": 4.07}, "distance_between_the_minima_u½Å": {"HSE06": 3.01, "DD-r²SCAN": 2.9, "HISS": 3.24, "r²SCAN": 2.75}, "longest_move_of_an_atom_Å": {"HSE06": 0.32, "DD-r²SCAN": 0.3, "HISS": 0.37, "r²SCAN": 0.35}, "part_of_each_relaxation_energy_from_ions_beyond_the_cell_eV": 0.21, "states": [{"charge": -1, "net_spin_μB": 0, "structure_in_HSE06": "One P lies 0.36 Å from a 4-fold site of Si, with 4 N at 1.60 to 1.99 Å and 1 Ti at 2.50 Å. One Ti lies 0.33 Å from a 4-fold site of Si, with 4 N at 1.90 to 2.02 Å and 1 P at 2.50 Å. Those two atoms are 2.50 Å apart.", "relaxation_energy_eV": {"HSE06": 0.86, "DD-r²SCAN": 0.86, "HISS": 0.89, "r²SCAN": 0.83}, "phonon_energy_meV": {"HSE06": 31, "DD-r²SCAN": 31, "HISS": 34, "r²SCAN": 30}, "Huang_Rhys_factor": {"HSE06": 22.0, "DD-r²SCAN": 23.0, "HISS": 21.0, "r²SCAN": 22.0}}, {"charge": -2, "net_spin_μB": 1, "structure_in_HSE06": "One P lies 0.66 Å from a 4-fold site of Si, with 3 N at 1.60 to 1.69 Å, 1 Ti at 2.38 Å and 1 Si at 2.45 Å. One Ti lies 0.31 Å from a 4-fold site of Si, with 4 N at 1.93 to 2.07 Å and 1 P at 2.38 Å. Those two atoms are 2.38 Å apart.", "relaxation_energy_eV": {"HSE06": 0.98, "DD-r²SCAN": 1.04, "HISS": 1.17, "r²SCAN": 0.89}, "phonon_energy_meV": {"HSE06": 33, "DD-r²SCAN": 34, "HISS": 35, "r²SCAN": 32}, "Huang_Rhys_factor": {"HSE06": 25.0, "DD-r²SCAN": 26.0, "HISS": 29.0, "r²SCAN": 23.0}}], "electron_capture": {"reaction": "P_Si–Ti_Si(-1) + e⁻ → P_Si–Ti_Si(-2)", "centre": "repulsive", "energy_released_eV": {"HSE06": 1.26, "DD-r²SCAN": 2.04, "HISS": 1.9, "r²SCAN": 0.92}, "barrier_on_the_curves_eV": {"HSE06": 0.03, "r²SCAN": 0.0}, "Marcus's_barrier_eV": {"HSE06": 0.03, "DD-r²SCAN": 0.31, "HISS": 0.18, "r²SCAN": 0.0}, "emitted_light_eV": {"HSE06": 0.28, "DD-r²SCAN": 1.0, "HISS": 0.73}, "its_width_at_0_K_eV": {"DD-r²SCAN": 0.51, "HISS": 0.5}, "absorbed_light_that_frees_the_carrier_eV": {"HSE06": 2.12, "DD-r²SCAN": 2.89, "HISS": 2.78, "r²SCAN": 1.74}, "doubts_on_the_cross_section": "With the coupling at P_Si–Ti_Si(-1) instead, HSE06 gives 1.3e-20 cm².", "direct_multiphonon_cross_section_at_300_K_cm²": {"HSE06": 1.8e-17, "DD-r²SCAN": 5.9e-20, "HISS": 7.8e-19, "r²SCAN": 3.1e-17}, "its_range_among_the_hybrids_in_decades": 2.5, "in_HSE06": {"coupling_eV_per_u½Å": 0.033, "coupling_taken_at": "P_Si–Ti_Si(-2)", "Sommerfeld_factor_at_300_K": 0.0019, "coefficient_at_300_K_cm³_per_s": 2.5e-10, "cross_section_cm²": {"150 K": 2.5e-18, "450 K": 4.5e-17}, "its_activation_energy_near_300_K_eV": 0.06}}, "hole_capture": {"reaction": "P_Si–Ti_Si(-2) + h⁺ → P_Si–Ti_Si(-1)", "centre": "attractive", "energy_released_eV": {"HSE06": 4.51, "DD-r²SCAN": 4.91, "HISS": 4.73, "r²SCAN": 4.07}, "barrier_on_the_curves_eV": {"HSE06": "over 2.5", "DD-r²SCAN": "over 2.5", "HISS": "over 2.5", "r²SCAN": "over 2.5"}, "Marcus's_barrier_eV": {"HSE06": "over 2.5", "DD-r²SCAN": "over 2.5", "HISS": "over 2.5", "r²SCAN": "over 2.5"}, "emitted_light_eV": {"HSE06": 3.65, "DD-r²SCAN": 4.06, "HISS": 3.84, "r²SCAN": 3.25}, "its_width_at_0_K_eV": {"HSE06": 0.47, "DD-r²SCAN": 0.47, "HISS": 0.46, "r²SCAN": 0.48}, "absorbed_light_that_frees_the_carrier_eV": {"HSE06": 5.49, "DD-r²SCAN": 5.96, "HISS": 5.89, "r²SCAN": 4.96}, "doubts_on_the_cross_section": "In HSE06 the capture releases over three times its relaxation energy, where one vibration gives far too little, and other routes usually take over. An attractive centre often captures much faster through its hydrogen-like states.", "direct_multiphonon_cross_section_at_300_K_cm²": {"HSE06": "under 1e-24", "DD-r²SCAN": "under 1e-24", "HISS": "under 1e-24", "r²SCAN": "under 1e-24"}, "in_HSE06": {"coupling_eV_per_u½Å": 0.041, "coupling_taken_at": "P_Si–Ti_Si(-1)", "Sommerfeld_factor_at_300_K": 41.0}}, "agreement_between_methods": {"the_level_lies": {"in the gap's upper half": "HSE06, DD-r²SCAN, HISS and r²SCAN"}, "the_lower_barrier_on_the_curves_is": {"the electron's": "HSE06, DD-r²SCAN, HISS and r²SCAN"}, "the_electron's_capture_is": {"inverted": "HSE06, DD-r²SCAN, HISS and r²SCAN"}, "the_hole's_capture_is": {"inverted": "HSE06, DD-r²SCAN, HISS and r²SCAN"}, "range_of_λ_among_the_hybrids_as_percent_of_its_mean": 11}, "atoms_in_HSE06": {"orbital_that_takes_the_carrier": "By Löwdin's projections at x = 0.5 and one k-point, which can make like atoms differ, it has 84% on Ti1 (mostly d), and 0% on the half of the atoms that is furthest from the defect.", "bonds_and_near_distances_that_change_most_Å_from_-1_to_-2": ["N6–P1 1.994 → 2.566", "Si1–P1 2.602 → 2.453", "N1–Ti1 1.925 → 2.062", "P1–Ti1 2.497 → 2.382", "N6–Si2 1.732 → 1.644", "N4–Ti1 1.898 → 1.975"], "columns": "atom | place at x = 0, in Å from the defect's middle | move to x = 1, in Å | moments at x = 0 and 1, in μB | Bader charges likewise", "nearest_atoms": ["P1 | 0.90 0.65 0.57 | 0.01 -0.18 -0.24 | 0.00 0.01 | 2.63 2.32", "Ti1 | -0.90 -0.65 -0.57 | -0.03 -0.10 -0.01 | 0.00 0.81 | 1.97 1.79", "N1 | -0.37 -0.11 1.20 | -0.06 0.31 -0.02 | 0.00 0.03 | -2.17 -2.21", "N2 | 2.35 -0.17 0.84 | 0.01 -0.03 -0.01 | 0.00 0.00 | -2.31 -2.31", "N3 | 1.01 1.89 -0.58 | 0.05 -0.05 -0.05 | 0.00 0.00 | -2.31 -2.32", "N4 | -0.34 -0.12 -2.31 | -0.02 0.04 -0.04 | 0.00 0.03 | -2.23 -2.29", "N5 | -1.42 -2.51 -0.58 | -0.03 -0.09 -0.03 | 0.00 0.00 | -2.21 -2.25", "N6 | 1.00 1.78 2.22 | 0.15 0.13 0.23 | 0.00 0.00 | -2.21 -2.27", "N7 | -2.77 0.10 -0.59 | -0.06 -0.04 0.00 | 0.00 0.02 | -2.23 -2.27", "Si1 | 1.00 0.84 -2.02 | 0.00 -0.01 -0.07 | 0.00 0.01 | 3.16 3.18", "Si2 | 0.98 0.87 3.69 | 0.03 0.05 0.06 | 0.00 0.00 | 3.18 3.19"]}, "curves_in_HSE06": {"columns": "x | Q in u½Å | the cell's energy in eV above its own minimum, of P_Si–Ti_Si(-1) | of P_Si–Ti_Si(-2). Brackets mark a point that the curve leaves out, as one charge's electrons are changing their state there or before it, and a dash one that wasn't obtained.", "points": ["-0.95 | -2.87 | 2.694 | –", "-0.79 | -2.37 | 1.479 | –", "-0.59 | -1.77 | 0.649 | (2.156)", "-0.42 | -1.27 | 0.280 | 1.630", "0.00 | 0.00 | 0.000 | 0.774", "0.25 | 0.75 | 0.054 | 0.461", "0.50 | 1.51 | 0.185 | 0.225", "0.75 | 2.26 | 0.380 | 0.063", "1.00 | 3.01 | 0.656 | 0.000", "1.38 | 4.17 | 1.339 | 0.198", "1.65 | 4.98 | 2.078 | 0.626", "1.95 | 5.86 | 3.176 | 1.410", "2.25 | 6.79 | 4.659 | 2.594"]}, "host_crystal": {"primitive_cell_Å": ["0.0000 0.0000 -2.9061", "3.8027 -6.5865 0.0000", "-7.6055 0.0000 0.0000"], "supercell_matrix": [[0, 2, 1], [0, 1, -1], [-4, -1, 0]], "nearest_image_Å": 13.2, "means_over_directions_in_r²SCAN": {"optical_permittivity": 4.02, "static_permittivity": 7.75, "mean_longitudinal_optical_phonon_meV": 130}, "masses_of_one_band_and_valley_in_HSE06": {"electron": {"density_of_states": 0.71, "harmonic_mean": 0.47}, "hole": {"density_of_states": 1.0, "harmonic_mean": 0.96}}}, "notes_on_the_results": {"notes_with_values_in_HSE06_unless_they_name_another_method": ["P_Si–Ti_Si(-1) is never the lowest charge (a negative U), by at least 0.26 eV: 0 and -2 are equal at 4.37 eV from the valence band's edge.", "In the search for starts P_Si–Ti_Si(-1) had another spin within 0.1 eV, so its spin is undecided.", "This P_Si–Ti_Si(-2) lies 0.39 eV above the lowest that was found at that charge, and so is metastable. The level between the two charges' lowest states is at 4.12 eV from the valence band's edge."]}, "run_times": ["HSE06 relaxation and search for lower electronic states in our DFT code, 4 runs (168 atoms): 22 to 37 s each on one H100.", "HSE06 in our DFT code: both charges' relaxations, the points of both curves, and the searches for lower electronic states (168 atoms): 211 s on one H100.", "HSE06 relaxation of the perfect supercell, and band edges in the primitive cell, in our DFT code (168 atoms): 27 s on one H200.", "HSE06 electron–phonon couplings with the band edges in our DFT code (168 atoms): 106 s on one H100.", "DD-r²SCAN in our DFT code: both charges' relaxations, the points of both curves, and the searches for lower electronic states (168 atoms): 217 s on one H100.", "DD-r²SCAN relaxation of the perfect supercell, and band edges in the primitive cell, in our DFT code (168 atoms): 17 s on one H200.", "HISS in our DFT code: both charges' relaxations, the points of both curves, and the searches for lower electronic states (168 atoms): 289 s on one H100.", "HISS relaxation of the perfect supercell, and band edges in the primitive cell, in our DFT code (168 atoms): 37 s on one H200.", "r²SCAN in our DFT code: both charges' relaxations, the points of both curves, and the searches for lower electronic states (168 atoms): 590 s on 32 vCPUs (AMD EPYC 9755).", "r²SCAN relaxation of the perfect supercell, and band edges in the primitive cell, in our DFT code (168 atoms): 12 s on 32 vCPUs (AMD EPYC)."]}